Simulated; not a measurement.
{"step": "Al(CH3CH(CH2)CH3)(Cp)* → Al(Cp)* + CH3CH(CH2)CH3*", "abbreviations": {"CH3CH(CH2)CH3": "isobutyl, C4H9", "Cp": "cyclopentadienyl, C5H5"}, "face": "RhAl(110)", "about": "Part of a network of reactions for the thermal atomic layer deposition of RhAl on itself. The slab was cut from the crystal at rev-vdW-DF2's lattice (a = 2.990 Å), and is 6.4 Å thick, with its lowest 50% of atoms held and Al and Rh outermost. In rev-vdW-DF2 it had the lowest surface energy of 8 endings of 5 low-index faces that aren't polar, each in its smallest cell, at chemical potentials midway between those of the film's equilibria with its two neighbouring solids. In rev-vdW-DF2's tests of this slab with Cl, CO and an adatom, a finer k-mesh than the energies' moved an energy of adsorption by up to 0.04 eV (2.3%), a wider cell (where the site was the same) by 0.009 eV (0.5%), and more held layers by 0.06 eV (3.7%), where the percentages are of those energies' mean size.", "method": "Plane-wave PAW DFT in our DFT code. rev-vdW-DF2 made the structures and vibrations, from starts that learned potentials proposed, and r²SCAN+rVV10, optB88-vdW and RPBE are single points on those structures. optB88-vdW is close kin to rev-vdW-DF2, so their agreement shows little, and RPBE has no dispersion, so it binds large fragments too weakly. A star marks what is adsorbed. Each fragment is alone in its cell on a clean face, where a film that grows is crowded and rough. Energies are electronic, with no zero-point energy unless they say so. The slab is Al56Rh56, with its lowest 56 atoms held, in a cell of 1.77 nm² by 25 Å, with a dipole correction. Its k-mesh is 2×2 shifted for structures and 2×2 shifted for energies, which are extrapolated from a Gaussian smearing of 0.2 eV. Each energy had a search for lower electronic states. rev-vdW-DF2's also tested for a magnet, and the other methods have spin only where it found one. Wavenumbers are with the slab held still, so by the reduced mass the stretch of a bond to one of its atoms is too low, by up to about half where that atom is much the lighter. Reactants and products are each at their lowest found, and apart, from runs that aren't among those timed here. Atoms count as bonded within 1.22 times the sum of their covalent radii plus 0.1 Å, and hollows of different stacking aren't told apart.", "search": "The learned potential PET-MAD began 18 scans and 40 guesses with the bonds half made, and refined the lowest, which it also tried at 24 other places. Another learned potential climbed from 32 copies of the lowest tops. DFT tried 4 of the lowest paths, and a lower one may exist. Moves between sites and conformers are taken to be faster than the step. One calculator jumped between all these structures, which is the likely cause of any warning on its trajectory's energy.", "known_errors": ["Against 15 barriers of small molecules on Ru, Rh, Ir and NiAl, derived from measurements (three are those of functionals that match molecular beams, one of them RPBE), the mean absolute error was 0.41 eV (46% of the mean size) in rev-vdW-DF2, 0.50 (55%) in r²SCAN+rVV10, 0.35 (39%) in optB88-vdW and 0.16 (18%) in RPBE. On average rev-vdW-DF2 put the 7 from the gas 0.56 eV (77%) too low, the 5 splittings on the surface 0.29 eV (31%) too low and the 3 recombinations 0.28 eV (22%) too high. In rev-vdW-DF2, 29 differences between them of over 0.2 eV (0.87 on average) were 58% off, and 86% had the right sign. So rev-vdW-DF2 missed our pass mark (0.2 eV and 25%, with differences under 50% off and 85% right in sign). RPBE met it. Trends between faces are barely tested. No measured case had a halogen, a precursor or a large ligand, or was on Mo or a silicide.", "In all 26 whole reactions that were checked against tabulated enthalpies (of metal halides, carbonyls and RuO₄), all four methods put the way from the gaseous precursor to the film too far uphill, by a mean 1.6 to 1.9 eV a molecule (47% to 57% of the mean size). Their spread doesn't show this error, and how it's shared among the steps is unknown.", "A random 162 steps were searched again on PET-MAD alone, about three times as hard and from another seed. In rev-vdW-DF2 its top was over 0.1 eV lower (about 14% of a typical barrier) in 24, and that much higher in 11. Only 10 of the lower ones were converged saddles that lead to the products, and those were at most 0.5 eV lower.", "As a test of the program alone, VASP made r²SCAN+rVV10 single points on the same structures for 1099 steps of smaller fragments without spin. Its barriers differed from our DFT code's by a mean 0.004 eV (0.6% of their mean size), and by at most 0.03."], "outcome": "The top is a saddle that was converged on DFT's forces, with a negative curvature along its mode. DFT relaxations from its two sides gave the structures before and after it. Those could stop at 0.05 eV/Å, so either may be a shelf and no true minimum.", "top_above_the_reactants_eV": {"rev-vdW-DF2": 1.06, "r²SCAN+rVV10": 1.17, "optB88-vdW": 0.88, "RPBE": 0.86, "range": "0.31 eV, 31% of their mean size (0.29 eV without RPBE)"}, "reaction_energy_eV": {"rev-vdW-DF2": 0.15, "r²SCAN+rVV10": 0.21, "optB88-vdW": 0.04, "RPBE": -0.33, "range": "0.54 eV, 296% of their mean size (0.17 eV without RPBE)", "signs": "differ, but only by RPBE's"}, "rates": {"about": "By transition-state theory, at kT/h over the highest in free energy of the top and the two sides, with no tunnelling, diffusion or count of equivalent paths. Where two fragments meet, a constant is per site, and is to be multiplied by both coverages. The adsorbate's atoms vibrate harmonically on a rigid slab, with imaginary modes and those under 50 cm⁻¹ raised to that, which understates the entropy of what is loosely bound.", "°C": [200, 300, 400], "forward": {"rev-vdW-DF2_zero_point_change_to_the_top_eV": -0.04, "rev-vdW-DF2_prefactor_over_the_top_at_300_°C_per_s": "5.3e+13", "log10_rate_constant_per_s": {"rev-vdW-DF2": [2.8, 4.8, 6.2], "r²SCAN+rVV10": [1.6, 3.8, 5.3], "optB88-vdW": [4.7, 6.4, 7.5], "RPBE": [5.0, 6.6, 7.7], "range": [3.4, 2.8, 2.4], "range_without_RPBE": [3.1, 2.6, 2.2]}}, "backward": {"rev-vdW-DF2_zero_point_change_to_the_top_eV": -0.06, "rev-vdW-DF2_prefactor_over_the_top_at_300_°C_per_s": "1.3e+12", "log10_rate_constant_per_s": {"rev-vdW-DF2": [3.0, 4.6, 5.7], "r²SCAN+rVV10": [2.4, 4.1, 5.3], "optB88-vdW": [3.7, 5.2, 6.2], "RPBE": [0.0, 2.2, 3.7], "range": [3.7, 3.0, 2.5], "range_without_RPBE": [1.3, 1.1, 0.9]}}}, "in_rev-vdW-DF2": {"apart": {"Al(CH3CH(CH2)CH3)(Cp)*": "Al to 2 Al and 2 Rh; C to 1 Rh (×4); C to 1 Al", "Al(Cp)*": "Al to 2 Al and 2 Rh", "CH3CH(CH2)CH3*": "C to 1 Rh"}, "along_the_path": {"before": {"eV_against_the_top_on_the_structures_mesh": -0.65, "parting_Al1–C2_Å": 1.99, "bonded": "Al to 2 Al and 2 Rh; C to 1 Rh"}, "top": {"eV_against_the_top_on_the_structures_mesh": 0.0, "parting_Al1–C2_Å": 2.58, "bonded": "Al to 2 Al and 2 Rh; C to 1 Al; H to 1 Rh"}, "after": {"eV_against_the_top_on_the_structures_mesh": -0.66, "parting_Al1–C2_Å": 4.12, "bonded": "Al to 2 Al and 2 Rh; C to 1 Rh"}}, "at_the_top": {"bonds_to_the_slab_Å": {"Al1–Rh(s)": [2.48, 2.52], "Al1–Al(s)": [2.65, 2.98], "C2–Al(s)": [2.16], "H6–Rh(s)": [1.99]}, "own_bonds_Å": {"C2–C5": 1.54, "C5–H6": 1.15, "C5–C7": 1.53, "C5–C11": 1.52, "C15–C17": 1.41, "Al1–C19": 2.14, "C17–C19": 1.43, "Al1–C21": 2.21, "C19–C21": 1.45, "C15–C23": 1.41, "C21–C23": 1.42}, "bader_charge_e": 0.32, "bader_charges_e": {"Al1": 1.76, "C2": -0.69, "C5": 0.07, "C7": 0.02, "C11": 0.02, "C15": -0.1, "C17": -0.1, "C19": -0.37, "C21": -0.31, "C23": -0.08}, "work_function_eV": {"clean": 5.02, "with_it": 4.47}, "d_band_centre_of_the_bonded_atoms_when_clean_eV": -1.62, "largest_move_of_a_slab_atom_Å": 0.25, "wavenumbers_cm-1": "111i 38 55 61 73 92 113 115 121 154 157 186 195 239 270 311 353 390 447 490 516 573 602 751 762 788 799 824 832 854 871 890 923 937 970 986 1004 1031 1052 1054 1111 1115 1141 1160 1219 1242 1248 1332 1342 1345 1355 1366 1421 1424 1428 1430 1441 1447 2409 2811 2909 2911 2917 2971 2985 2990 2997 3113 3122 3135 3136 3150", "structure_Å": "Al1 0.00 0.00 1.90; C2 1.53 -2.04 2.35; H3 1.38 -1.39 3.23; H4 2.63 -1.98 2.21; C5 1.14 -3.47 2.75; H6 1.07 -4.10 1.79; C7 2.21 -4.15 3.60; H8 3.19 -4.14 3.09; H9 2.33 -3.62 4.55; H10 1.94 -5.20 3.82; C11 -0.23 -3.56 3.40; H12 -1.01 -3.04 2.82; H13 -0.55 -4.61 3.52; H14 -0.20 -3.11 4.41; C15 -1.43 2.13 3.18; H16 -2.05 2.93 2.79; C17 -1.87 0.82 3.47; H18 -2.89 0.44 3.37; C19 -0.75 0.06 3.91; H20 -0.79 -0.94 4.35; C21 0.40 0.93 3.87; H22 1.40 0.69 4.22; C23 -0.04 2.20 3.41; H24 0.60 3.06 3.23; Al(s) 1.16 -1.71 0.24; Al(s) -1.36 1.83 -0.02; Rh(s) 1.08 0.93 -0.13; Rh(s) -1.31 -0.77 -0.11; Rh(s) 1.12 -4.30 -0.19"}}, "notes": ["Whatever has over nine atoms other than H is in a wider cell than the rest. Each energy is taken against its own cell's clean slab."], "doubts": ["Some of these results are doubtful; see the notes after them."], "notes_on_the_results": {"doubts": ["Al(CH3CH(CH2)CH3)(Cp)* has a ring that lies on the slab, and holds its Al by only one carbon, so it's well on the way to splitting."]}, "run_times": ["a search for a fragment's poses with the learned potential PET-MAD (136 atoms): 2,752 s on 16 vCPUs (Intel Xeon).", "a search for a step's saddles with the learned potential PET-MAD (136 atoms): 1,324 s on 16 vCPUs (AMD EPYC).", "rev-vdW-DF2 search for a saddle and its ends in our DFT code, with the learned potential PET-MAD choosing the steps, 2 runs (136 atoms): 1,161 to 1,944 s each on 16 vCPUs (AMD EPYC).", "rev-vdW-DF2 relaxation of a slab in our DFT code (112 atoms): 67 s on 16 vCPUs (AMD EPYC).", "rev-vdW-DF2 single point on a slab in our DFT code, with a search for lower electronic states, 3 runs (112 to 136 atoms): 44 to 496 s each on 16 vCPUs (AMD EPYC).", "r²SCAN+rVV10 single point on a slab in our DFT code, with a search for lower electronic states, 2 runs (112 to 136 atoms): 174 to 207 s each on 16 vCPUs (AMD EPYC).", "optB88-vdW single point on a slab in our DFT code, with a search for lower electronic states, 2 runs (112 to 136 atoms): 52 to 58 s each on 16 vCPUs (AMD EPYC).", "RPBE single point on a slab in our DFT code, with a search for lower electronic states, 2 runs (112 to 136 atoms): 45 to 55 s each on 16 vCPUs (AMD EPYC, Intel Xeon).", "searches for saddles and their ends with a learned potential, and not DFT (136 atoms): 19 s on one shared H100.", "rev-vdW-DF2 force constants of an adsorbate by finite differences in our DFT code, 4 runs (136 atoms): 1,093 to 2,239 s each on 16 vCPUs (AMD EPYC, Intel Xeon)."]}